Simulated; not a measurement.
{"material": "amorphous Ti₀.₆Tb₀.₄O₁.₈ on GaN", "family": "amorphous insulators on GaN and silicon carbide", "design": {"channel": "GaN", "host": "Ti", "guest": "Tb", "share": 0.4, "nitrogen": 0}, "what": "one periodic stack of amorphous Ti₀.₆Tb₀.₄O₁.₈ and GaN(0001), with two interfaces", "formula": "Ga120Tb16Ti24H18N120O81", "method": "Quenched from the melt with the learned potential PET-MAD, and partly relaxed in r²SCAN (our DFT code) with the channel's inner planes held. The barriers use this stack's line-up, HSE06 edges for the channel, and dielectric-dependent PBE0 edges for the vibrating glass. The channel is two mirrored halves, whose backs are capped with hydrogen and face each other across a gap.", "check_against_measurements": {"summary": "Barriers for holes were compared with 18 photoemission values from three groups, mostly of simple oxides on GaN. A change of insulator within one group's values was 0.63 eV off, against 1.03 eV for predicting no change, but among the metal oxides alone it was hardly better than predicting no change. Barriers for electrons failed the same check (1.6 eV off, no better than no change), and oxynitrides, the interface's own dipole and the other properties are unchecked.", "properties": {"barrier for holes": {"bar": "missed, with an error in a change of 0.63 eV, where 0.5 was allowed and predicting no change gives 1.03", "least_change_taken_as_resolved": "0.65 eV"}}, "failed": {"barrier for electrons": "an error in a change of 1.63 eV, against a bar of 0.50 and 1.60 for predicting no change"}}, "known_limit": "Against 12 measured cases on GaN and SiC, ten of this method's conduction edges were within about 0.8 eV, as often high as low. MgO's was about 3 eV too low, and that of an oxide of Al and Ti 1.5 eV too high. So a change in the barrier for electrons between insulators was no better than predicting none. Where our DFT code holds a lanthanide's 4f shell in the core, it uses pslibrary's PAW files with an added f projector. That projector was set by agreement with VASP, so a repeat in VASP isn't wholly independent.", "caveats": ["The learned potential treated Tb as Y. DFT has Tb with its 4f shell in the core, so the edges leave out any 4f levels.", "By our own rule, a cell is partly crystallised if its cations' strongest Bragg peak is over half a perfect crystal's. Glassy ones have 0.15 to 0.4 of it, and some lie between.", "The hybrid's gaps of these glasses can miss those of real films by about 2 eV either way. Silica's is 9.9 eV against a measured 8.9 (Afanas'ev and Stesmans, 2000), and MgO's barriers on GaN are 2.3 eV for holes and 0.1 for electrons, against a measured 1.2 and 2.8 (Supardan and colleagues, 2019)."], "against_photoemission": "This very pair wasn't compared. In the check's TiO₂ on GaN, the insulator's conduction edge over the channel's valence edge is 0.53 eV above one group's measured value, and the barrier for holes is 0.34 eV above one group's measured value. This design may miss by another amount.", "quench_ps": 14.4, "partly_crystallised": false, "strongest_bragg_peak_of_the_cations": 0.338, "barriers_ev": {"electrons": 0.934, "holes": 1.058}, "r2scan_gap_at_one_k_point_ev": 2.418, "largest_force_left_ev_angstrom": 0.163, "structure_from_learned_potential": {"lattice_angstrom": [[9.567, 5.524, 0.0], [-9.567, 5.524, 0.0], [0.0, 0.0, 45.895]], "sites_fractional": [["Ga", 0.0012, 0.4961, 0.6124], ["Ga", 0.1683, 0.834, 0.61], ["Ga", 0.0001, 0.0016, 0.6113], ["Ga", 0.1706, 0.3379, 0.6103], ["Ga", 0.3366, 0.6678, 0.6125], ["Ga", 0.3275, 0.1655, 0.6101], ["Ga", 0.5056, 0.5074, 0.6084], ["Ga", 0.6705, 0.8396, 0.6131], ["Ga", 0.5005, 0.0074, 0.612], ["Ga", 0.6684, 0.3374, 0.6104], ["Ga", 0.8362, 0.6701, 0.61], ["Ga", 0.8396, 0.1698, 0.6135], ["N", 0.1678, 0.6656, 0.5985], ["N", 0.3333, 0.0015, 0.5967], ["N", 0.1643, 0.1688, 0.5969], ["N", 0.3369, 0.5037, 0.5966], ["N", 0.5017, 0.8388, 0.5986], ["N", 0.498, 0.3332, 0.5972], ["N", 0.6725, 0.6757, 0.5965], ["N", 0.8355, 0.0037, 0.5978], ["N", 0.6722, 0.171, 0.5989], ["N", 0.8369, 0.5013, 0.5973], ["N", 0.0024, 0.8361, 0.5969], ["N", 0.0018, 0.3338, 0.5971], ["Ga", 0.1669, 0.6659, 0.5553], ["Ga", 0.3337, 0.0, 0.5544], ["Ga", 0.1659, 0.1668, 0.5545], ["Ga", 0.3334, 0.5007, 0.5544], ["Ga", 0.5005, 0.834, 0.5557], ["Ga", 0.4996, 0.3329, 0.5545], ["Ga", 0.668, 0.669, 0.5544], ["Ga", 0.8334, 0.0005, 0.5553], ["Ga", 0.668, 0.1669, 0.5554], ["Ga", 0.8344, 0.5001, 0.5548], ["Ga", 0.0003, 0.834, 0.5545], ["Ga", 0.9996, 0.333, 0.5549], ["N", 0.0, 0.5, 0.5408], ["N", 0.1667, 0.8333, 0.5408], ["N", 0.0, 0.0, 0.5408], ["N", 0.1667, 0.3333, 0.5408], ["N", 0.3333, 0.6667, 0.5408], ["N", 0.3333, 0.1667, 0.5408], ["N", 0.5, 0.5, 0.5408], ["N", 0.6667, 0.8333, 0.5408], ["N", 0.5, 0.0, 0.5408], ["N", 0.6667, 0.3333, 0.5408], ["N", 0.8333, 0.6667, 0.5408], ["N", 0.8333, 0.1667, 0.5408], ["Ga", 0.0, 0.5, 0.4982], ["Ga", 0.1667, 0.8333, 0.4982], ["Ga", 0.0, 0.0, 0.4982], ["Ga", 0.1667, 0.3333, 0.4982], ["Ga", 0.3333, 0.6667, 0.4982], ["Ga", 0.3333, 0.1667, 0.4982], ["Ga", 0.5, 0.5, 0.4982], ["Ga", 0.6667, 0.8333, 0.4982], ["Ga", 0.5, 0.0, 0.4982], ["Ga", 0.6667, 0.3333, 0.4982], ["Ga", 0.8333, 0.6667, 0.4982], ["Ga", 0.8333, 0.1667, 0.4982], ["N", 0.1667, 0.6667, 0.4842], ["N", 0.3333, 1.0, 0.4842], ["N", 0.1667, 0.1667, 0.4842], ["N", 0.3333, 0.5, 0.4842], ["N", 0.5, 0.8333, 0.4842], ["N", 0.5, 0.3333, 0.4842], ["N", 0.6667, 0.6667, 0.4842], ["N", 0.8333, 1.0, 0.4842], ["N", 0.6667, 0.1667, 0.4842], ["N", 0.8333, 0.5, 0.4842], ["N", 0.0, 0.8333, 0.4842], ["N", 1.0, 0.3333, 0.4842], ["Ga", 0.1667, 0.6667, 0.4416], ["Ga", 0.3333, 1.0, 0.4416], ["Ga", 0.1667, 0.1667, 0.4416], ["Ga", 0.3333, 0.5, 0.4416], ["Ga", 0.5, 0.8333, 0.4416], ["Ga", 0.5, 0.3333, 0.4416], ["Ga", 0.6667, 0.6667, 0.4416], ["Ga", 0.8333, 1.0, 0.4416], ["Ga", 0.6667, 0.1667, 0.4416], ["Ga", 0.8333, 0.5, 0.4416], ["Ga", 0.0, 0.8333, 0.4416], ["Ga", 1.0, 0.3333, 0.4416], ["N", 0.0, 0.5, 0.4276], ["N", 0.1667, 0.8333, 0.4276], ["N", 0.0, 0.0, 0.4276], ["N", 0.1667, 0.3333, 0.4276], ["N", 0.3333, 0.6667, 0.4276], ["N", 0.3333, 0.1667, 0.4276], ["N", 0.5, 0.5, 0.4276], ["N", 0.6667, 0.8333, 0.4276], ["N", 0.5, 0.0, 0.4276], ["N", 0.6667, 0.3333, 0.4276], ["N", 0.8333, 0.6667, 0.4276], ["N", 0.8333, 0.1667, 0.4276], ["Ga", 0.0, 0.5, 0.385], ["Ga", 0.1667, 0.8333, 0.385], ["Ga", 0.0, 0.0, 0.385], ["Ga", 0.1667, 0.3333, 0.385], ["Ga", 0.3333, 0.6667, 0.385], ["Ga", 0.3333, 0.1667, 0.385], ["Ga", 0.5, 0.5, 0.385], ["Ga", 0.6667, 0.8333, 0.385], ["Ga", 0.5, 0.0, 0.385], ["Ga", 0.6667, 0.3333, 0.385], ["Ga", 0.8333, 0.6667, 0.385], ["Ga", 0.8333, 0.1667, 0.385], ["N", 0.1667, 0.6667, 0.371], ["N", 0.3333, 1.0, 0.371], ["N", 0.1667, 0.1667, 0.371], ["N", 0.3333, 0.5, 0.371], ["N", 0.5, 0.8333, 0.371], ["N", 0.5, 0.3333, 0.371], ["N", 0.6667, 0.6667, 0.371], ["N", 0.8333, 1.0, 0.371], ["N", 0.6667, 0.1667, 0.371], ["N", 0.8333, 0.5, 0.371], ["N", 0.0, 0.8333, 0.371], ["N", 1.0, 0.3333, 0.371], ["H", 0.3333, 1.0, 0.3488], ["H", 0.1667, 0.1667, 0.3488], ["H", 0.3333, 0.5, 0.3488], ["H", 0.5, 0.8333, 0.3488], ["H", 0.6667, 0.6667, 0.3488], ["H", 0.6667, 0.1667, 0.3488], ["H", 0.8333, 0.5, 0.3488], ["H", 0.0, 0.8333, 0.3488], ["H", 1.0, 0.3333, 0.3488], ["Ga", 0.9974, 0.5049, 0.9978], ["Ga", 0.1637, 0.8372, 0.0014], ["Ga", 0.9946, 0.9995, 0.0007], ["Ga", 0.1626, 0.3349, 0.0003], ["Ga", 0.3299, 0.6681, 0.9984], ["Ga", 0.3284, 0.1662, 0.002], ["Ga", 0.4956, 0.4968, 0.0018], ["Ga", 0.6615, 0.8304, 0.0003], ["Ga", 0.4957, 0.0002, 0.0006], ["Ga", 0.6603, 0.3304, 0.9979], ["Ga", 0.8302, 0.669, 0.9987], ["Ga", 0.8305, 0.1672, 0.0009], ["N", 0.1653, 0.6692, 0.0131], ["N", 0.3298, 0.001, 0.0153], ["N", 0.161, 0.1674, 0.0145], ["N", 0.3292, 0.5014, 0.014], ["N", 0.4959, 0.8328, 0.0136], ["N", 0.4969, 0.332, 0.0146], ["N", 0.6633, 0.6642, 0.0142], ["N", 0.8272, 0.9973, 0.0142], ["N", 0.6643, 0.1673, 0.0138], ["N", 0.8279, 0.4991, 0.0121], ["N", 0.9943, 0.8334, 0.0147], ["N", 0.9977, 0.3389, 0.0135], ["Ga", 0.1667, 0.6666, 0.056], ["Ga", 0.333, 1.0, 0.0571], ["Ga", 0.1659, 0.1668, 0.0568], ["Ga", 0.3327, 0.5004, 0.0565], ["Ga", 0.4992, 0.833, 0.0562], ["Ga", 0.5004, 0.3332, 0.0568], ["Ga", 0.6671, 0.6665, 0.0565], ["Ga", 0.8325, 0.9994, 0.0566], ["Ga", 0.6664, 0.1672, 0.0563], ["Ga", 0.8326, 0.4997, 0.0554], ["Ga", 0.9989, 0.8331, 0.0567], ["Ga", 0.0, 0.3348, 0.0562], ["N", 0.0, 0.5, 0.0705], ["N", 0.1667, 0.8333, 0.0705], ["N", 0.0, 0.0, 0.0705], ["N", 0.1667, 0.3333, 0.0705], ["N", 0.3333, 0.6667, 0.0705], ["N", 0.3333, 0.1667, 0.0705], ["N", 0.5, 0.5, 0.0705], ["N", 0.6667, 0.8333, 0.0705], ["N", 0.5, 0.0, 0.0705], ["N", 0.6667, 0.3333, 0.0705], ["N", 0.8333, 0.6667, 0.0705], ["N", 0.8333, 0.1667, 0.0705], ["Ga", 0.0, 0.5, 0.1132], ["Ga", 0.1667, 0.8333, 0.1132], ["Ga", 0.0, 0.0, 0.1132], ["Ga", 0.1667, 0.3333, 0.1132], ["Ga", 0.3333, 0.6667, 0.1132], ["Ga", 0.3333, 0.1667, 0.1132], ["Ga", 0.5, 0.5, 0.1132], ["Ga", 0.6667, 0.8333, 0.1132], ["Ga", 0.5, 0.0, 0.1132], ["Ga", 0.6667, 0.3333, 0.1132], ["Ga", 0.8333, 0.6667, 0.1132], ["Ga", 0.8333, 0.1667, 0.1132], ["N", 0.1667, 0.6667, 0.1271], ["N", 0.3333, 1.0, 0.1271], ["N", 0.1667, 0.1667, 0.1271], ["N", 0.3333, 0.5, 0.1271], ["N", 0.5, 0.8333, 0.1271], ["N", 0.5, 0.3333, 0.1271], ["N", 0.6667, 0.6667, 0.1271], ["N", 0.8333, 1.0, 0.1271], ["N", 0.6667, 0.1667, 0.1271], ["N", 0.8333, 0.5, 0.1271], ["N", 0.0, 0.8333, 0.1271], ["N", 1.0, 0.3333, 0.1271], ["Ga", 0.1667, 0.6667, 0.1698], ["Ga", 0.3333, 1.0, 0.1698], ["Ga", 0.1667, 0.1667, 0.1698], ["Ga", 0.3333, 0.5, 0.1698], ["Ga", 0.5, 0.8333, 0.1698], ["Ga", 0.5, 0.3333, 0.1698], ["Ga", 0.6667, 0.6667, 0.1698], ["Ga", 0.8333, 1.0, 0.1698], ["Ga", 0.6667, 0.1667, 0.1698], ["Ga", 0.8333, 0.5, 0.1698], ["Ga", 0.0, 0.8333, 0.1698], ["Ga", 1.0, 0.3333, 0.1698], ["N", 0.0, 0.5, 0.1837], ["N", 0.1667, 0.8333, 0.1837], ["N", 0.0, 0.0, 0.1837], ["N", 0.1667, 0.3333, 0.1837], ["N", 0.3333, 0.6667, 0.1837], ["N", 0.3333, 0.1667, 0.1837], ["N", 0.5, 0.5, 0.1837], ["N", 0.6667, 0.8333, 0.1837], ["N", 0.5, 0.0, 0.1837], ["N", 0.6667, 0.3333, 0.1837], ["N", 0.8333, 0.6667, 0.1837], ["N", 0.8333, 0.1667, 0.1837], ["Ga", 0.0, 0.5, 0.2264], ["Ga", 0.1667, 0.8333, 0.2264], ["Ga", 0.0, 0.0, 0.2264], ["Ga", 0.1667, 0.3333, 0.2264], ["Ga", 0.3333, 0.6667, 0.2264], ["Ga", 0.3333, 0.1667, 0.2264], ["Ga", 0.5, 0.5, 0.2264], ["Ga", 0.6667, 0.8333, 0.2264], ["Ga", 0.5, 0.0, 0.2264], ["Ga", 0.6667, 0.3333, 0.2264], ["Ga", 0.8333, 0.6667, 0.2264], ["Ga", 0.8333, 0.1667, 0.2264], ["N", 0.1667, 0.6667, 0.2403], ["N", 0.3333, 1.0, 0.2403], ["N", 0.1667, 0.1667, 0.2403], ["N", 0.3333, 0.5, 0.2403], ["N", 0.5, 0.8333, 0.2403], ["N", 0.5, 0.3333, 0.2403], ["N", 0.6667, 0.6667, 0.2403], ["N", 0.8333, 1.0, 0.2403], ["N", 0.6667, 0.1667, 0.2403], ["N", 0.8333, 0.5, 0.2403], ["N", 0.0, 0.8333, 0.2403], ["N", 1.0, 0.3333, 0.2403], ["H", 0.3333, 1.0, 0.2625], ["H", 0.1667, 0.1667, 0.2625], ["H", 0.3333, 0.5, 0.2625], ["H", 0.5, 0.8333, 0.2625], ["H", 0.6667, 0.6667, 0.2625], ["H", 0.6667, 0.1667, 0.2625], ["H", 0.8333, 0.5, 0.2625], ["H", 0.0, 0.8333, 0.2625], ["H", 1.0, 0.3333, 0.2625], ["O", 0.3184, 0.1656, 0.9613], ["Tb", 0.1503, 0.521, 0.9227], ["O", 0.1272, 0.6851, 0.7177], ["O", 0.0578, 0.1965, 0.6957], ["O", 0.4923, 0.0285, 0.652], ["O", 0.4953, 0.3475, 0.7534], ["O", 0.4738, 0.2078, 0.8599], ["O", 0.6403, 0.7907, 0.9606], ["O", 0.4453, 0.3023, 0.9128], ["O", 0.6409, 0.5616, 0.8093], ["O", 0.7953, 0.5559, 0.7028], ["O", 0.1584, 0.327, 0.9595], ["Ti", 0.5423, 0.3759, 0.8303], ["Ti", 0.9735, 0.668, 0.9351], ["Ti", 0.3111, 0.1704, 0.8801], ["O", 0.5534, 0.7261, 0.8428], ["O", 0.0123, 0.853, 0.9143], ["O", 0.4718, 0.0053, 0.9615], ["Tb", 0.8311, 0.5451, 0.7943], ["Tb", 0.8105, 0.2366, 0.8181], ["O", 0.1956, 0.5566, 0.8705], ["Ti", 0.2606, 0.6427, 0.7302], ["O", 0.7786, 0.8856, 0.7884], ["Ti", 0.8551, 0.7408, 0.7262], ["O", 0.5763, 0.1495, 0.9074], ["O", 0.1712, 0.1729, 0.9177], ["Ti", 0.0252, 0.862, 0.8324], ["Ti", 0.3463, 0.2103, 0.7721], ["Tb", 0.4696, 0.1851, 0.6789], ["O", 0.6146, 0.2377, 0.715], ["Ti", 0.0328, 0.3246, 0.6745], ["O", 0.8442, 0.8001, 0.8413], ["Tb", 0.4483, 0.9395, 0.7934], ["O", 0.3692, 0.2755, 0.8093], ["O", 0.0848, 0.7407, 0.8567], ["O", 0.7378, 0.7932, 0.7135], ["O", 0.5895, 0.0626, 0.8278], ["O", 0.5808, 0.6866, 0.9079], ["O", 0.7664, 0.367, 0.7585], ["Ti", 0.724, 0.1781, 0.7314], ["O", 0.8944, 0.2885, 0.7153], ["O", 0.3789, 0.9041, 0.8723], ["O", 0.1431, 0.8604, 0.9623], ["O", 0.9774, 0.2017, 0.7887], ["Tb", 0.5072, 0.8643, 0.6744], ["O", 0.1542, 0.8321, 0.6511], ["O", 0.333, 0.8038, 0.7531], ["O", 0.8841, 0.0493, 0.7408], ["O", 0.063, 0.0216, 0.8096], ["O", 0.9806, 0.8706, 0.7532], ["Tb", 0.0685, 0.2878, 0.7408], ["Tb", 0.6644, 0.3727, 0.8935], ["O", 0.8572, 0.1639, 0.9619], ["Tb", 0.1443, 0.242, 0.8245], ["O", 0.4317, 0.6988, 0.7113], ["O", 0.9762, 0.4737, 0.8206], ["Tb", 0.7979, 0.8296, 0.9248], ["Ti", 0.125, 0.6103, 0.8409], ["O", 0.2715, 0.7174, 0.8137], ["O", 0.5358, 0.5401, 0.6482], ["O", 0.9832, 0.3045, 0.9107], ["Ti", 0.8565, 0.1655, 0.8826], ["Ti", 0.4842, 0.6393, 0.942], ["O", 0.0019, 0.473, 0.653], ["Tb", 0.8574, 0.0029, 0.686], ["O", 0.2905, 0.1344, 0.6499], ["Ti", 0.6644, 0.4173, 0.7351], ["O", 0.0106, 0.5426, 0.9578], ["Tb", 0.4139, 0.547, 0.8699], ["Tb", 0.0, 0.6385, 0.6776], ["O", 0.1771, 0.0006, 0.8624], ["Ti", 0.952, 0.0141, 0.7752], ["Ti", 0.1409, 0.9911, 0.9388], ["O", 0.6615, 0.0106, 0.7081], ["O", 0.1502, 0.7172, 0.9133], ["Ti", 0.3295, 0.6083, 0.7944], ["O", 0.6206, 0.2995, 0.9587], ["O", 0.221, 0.5142, 0.7615], ["O", 0.6831, 0.3524, 0.8187], ["O", 0.882, 0.1816, 0.6537], ["O", 0.6826, 0.8741, 0.6528], ["O", 0.1793, 0.1796, 0.759], ["O", 0.3578, 0.6697, 0.6523], ["Ti", 0.6638, 0.5085, 0.6686], ["O", 0.2968, 0.4783, 0.8205], ["O", 0.8438, 0.6926, 0.9585], ["Ti", 0.9889, 0.1775, 0.9382], ["O", 0.0076, 0.8377, 0.6983], ["O", 0.8536, 0.5546, 0.9093], ["O", 0.0119, 0.75, 0.8034], ["O", 0.9964, 0.0115, 0.9597], ["O", 0.1861, 0.3643, 0.6505], ["O", 0.8312, 0.647, 0.6499], ["Ti", 0.212, 0.8624, 0.8867], ["Ti", 0.4815, 0.1437, 0.9404], ["O", 0.5073, 0.7413, 0.7851], ["O", 0.3358, 0.6564, 0.9574], ["O", 0.947, 0.1881, 0.8489], ["O", 0.7624, 0.2586, 0.8677], ["O", 0.5775, 0.4765, 0.8636], ["O", 0.2778, 0.0283, 0.7021], ["O", 0.7551, 0.6001, 0.7537], ["O", 0.6458, 0.353, 0.6508], ["O", 0.5197, 0.4135, 0.6961], ["O", 0.0033, 0.9886, 0.652], ["Tb", 0.1866, 0.8916, 0.7397], ["O", 0.3399, 0.0418, 0.7731], ["Ti", 0.6806, 0.7408, 0.819], ["Ti", 0.3198, 0.3225, 0.9359], ["Ti", 0.1469, 0.974, 0.6705], ["O", 0.472, 0.4835, 0.9612], ["O", 0.3298, 0.4814, 0.9162], ["O", 0.8848, 0.0433, 0.9098], ["Ti", 0.5624, 0.0604, 0.8685], ["Tb", 0.6423, 0.8692, 0.7476], ["O", 0.2771, 0.299, 0.8647], ["Tb", 0.367, 0.5075, 0.6795], ["O", 0.6443, 0.0611, 0.7655], ["O", 0.6786, 0.0016, 0.8786], ["O", 0.175, 0.4664, 0.7046], ["O", 0.2949, 0.0248, 0.9129]]}, "structure_after_r2scan": {"lattice_angstrom": [[9.567, 5.524, 0.0], [-9.567, 5.524, 0.0], [0.0, 0.0, 45.895]], "sites_fractional": [["Ga", 0.0009, 0.4948, 0.6128], ["Ga", 0.1687, 0.8327, 0.6108], ["Ga", 0.002, 0.0006, 0.6117], ["Ga", 0.1702, 0.3367, 0.611], ["Ga", 0.3365, 0.6656, 0.6121], ["Ga", 0.3303, 0.1652, 0.6105], ["Ga", 0.5074, 0.5074, 0.6088], ["Ga", 0.6732, 0.8378, 0.6128], ["Ga", 0.5014, 0.0067, 0.6121], ["Ga", 0.669, 0.336, 0.611], ["Ga", 0.8372, 0.6676, 0.6114], ["Ga", 0.8401, 0.1678, 0.6132], ["N", 0.1677, 0.6646, 0.5986], ["N", 0.3337, 0.0, 0.597], ["N", 0.1663, 0.1681, 0.5974], ["N", 0.3375, 0.5017, 0.5966], ["N", 0.5037, 0.8379, 0.5988], ["N", 0.4997, 0.3331, 0.5975], ["N", 0.6751, 0.6745, 0.5966], ["N", 0.8378, 0.0029, 0.5978], ["N", 0.6728, 0.17, 0.5989], ["N", 0.837, 0.4997, 0.5976], ["N", 0.0029, 0.8343, 0.5975], ["N", 0.0021, 0.3328, 0.5972], ["Ga", 0.1666, 0.6659, 0.5554], ["Ga", 0.3335, 0.9997, 0.5546], ["Ga", 0.1661, 0.1669, 0.5549], ["Ga", 0.3334, 0.5002, 0.5545], ["Ga", 0.5007, 0.834, 0.5557], ["Ga", 0.4998, 0.333, 0.5547], ["Ga", 0.6687, 0.6689, 0.5545], ["Ga", 0.8339, 0.0005, 0.5553], ["Ga", 0.6681, 0.167, 0.5555], ["Ga", 0.8343, 0.5001, 0.5551], ["Ga", 0.0001, 0.8335, 0.5549], ["Ga", 0.9998, 0.3331, 0.555], ["N", 0.0, 0.5, 0.5408], ["N", 0.1667, 0.8333, 0.5408], ["N", 0.0, 0.0, 0.5408], ["N", 0.1667, 0.3333, 0.5408], ["N", 0.3333, 0.6667, 0.5408], ["N", 0.3333, 0.1667, 0.5408], ["N", 0.5, 0.5, 0.5408], ["N", 0.6667, 0.8333, 0.5408], ["N", 0.5, 0.0, 0.5408], ["N", 0.6667, 0.3333, 0.5408], ["N", 0.8333, 0.6667, 0.5408], ["N", 0.8333, 0.1667, 0.5408], ["Ga", 0.0, 0.5, 0.4982], ["Ga", 0.1667, 0.8333, 0.4982], ["Ga", 0.0, 0.0, 0.4982], ["Ga", 0.1667, 0.3333, 0.4982], ["Ga", 0.3333, 0.6667, 0.4982], ["Ga", 0.3333, 0.1667, 0.4982], ["Ga", 0.5, 0.5, 0.4982], ["Ga", 0.6667, 0.8333, 0.4982], ["Ga", 0.5, 0.0, 0.4982], ["Ga", 0.6667, 0.3333, 0.4982], ["Ga", 0.8333, 0.6667, 0.4982], ["Ga", 0.8333, 0.1667, 0.4982], ["N", 0.1667, 0.6667, 0.4842], ["N", 0.3333, 1.0, 0.4842], ["N", 0.1667, 0.1667, 0.4842], ["N", 0.3333, 0.5, 0.4842], ["N", 0.5, 0.8333, 0.4842], ["N", 0.5, 0.3333, 0.4842], ["N", 0.6667, 0.6667, 0.4842], ["N", 0.8333, 1.0, 0.4842], ["N", 0.6667, 0.1667, 0.4842], ["N", 0.8333, 0.5, 0.4842], ["N", 0.0, 0.8333, 0.4842], ["N", 1.0, 0.3333, 0.4842], ["Ga", 0.1667, 0.6667, 0.4416], ["Ga", 0.3333, 1.0, 0.4416], ["Ga", 0.1667, 0.1667, 0.4416], ["Ga", 0.3333, 0.5, 0.4416], ["Ga", 0.5, 0.8333, 0.4416], ["Ga", 0.5, 0.3333, 0.4416], ["Ga", 0.6667, 0.6667, 0.4416], ["Ga", 0.8333, 1.0, 0.4416], ["Ga", 0.6667, 0.1667, 0.4416], ["Ga", 0.8333, 0.5, 0.4416], ["Ga", 0.0, 0.8333, 0.4416], ["Ga", 1.0, 0.3333, 0.4416], ["N", 0.0, 0.5, 0.4276], ["N", 0.1667, 0.8333, 0.4276], ["N", 0.0, 0.0, 0.4276], ["N", 0.1667, 0.3333, 0.4276], ["N", 0.3333, 0.6667, 0.4276], ["N", 0.3333, 0.1667, 0.4276], ["N", 0.5, 0.5, 0.4276], ["N", 0.6667, 0.8333, 0.4276], ["N", 0.5, 0.0, 0.4276], ["N", 0.6667, 0.3333, 0.4276], ["N", 0.8333, 0.6667, 0.4276], ["N", 0.8333, 0.1667, 0.4276], ["Ga", 0.0, 0.5, 0.385], ["Ga", 0.1667, 0.8333, 0.385], ["Ga", 0.0, 0.0, 0.385], ["Ga", 0.1667, 0.3333, 0.385], ["Ga", 0.3333, 0.6667, 0.385], ["Ga", 0.3333, 0.1667, 0.385], ["Ga", 0.5, 0.5, 0.385], ["Ga", 0.6667, 0.8333, 0.385], ["Ga", 0.5, 0.0, 0.385], ["Ga", 0.6667, 0.3333, 0.385], ["Ga", 0.8333, 0.6667, 0.385], ["Ga", 0.8333, 0.1667, 0.385], ["N", 0.1667, 0.6667, 0.371], ["N", 0.3333, 1.0, 0.371], ["N", 0.1667, 0.1667, 0.371], ["N", 0.3333, 0.5, 0.371], ["N", 0.5, 0.8333, 0.371], ["N", 0.5, 0.3333, 0.371], ["N", 0.6667, 0.6667, 0.371], ["N", 0.8333, 1.0, 0.371], ["N", 0.6667, 0.1667, 0.371], ["N", 0.8333, 0.5, 0.371], ["N", 0.0, 0.8333, 0.371], ["N", 1.0, 0.3333, 0.371], ["H", 0.3333, 1.0, 0.3488], ["H", 0.1667, 0.1667, 0.3488], ["H", 0.3333, 0.5, 0.3488], ["H", 0.5, 0.8333, 0.3488], ["H", 0.6667, 0.6667, 0.3488], ["H", 0.6667, 0.1667, 0.3488], ["H", 0.8333, 0.5, 0.3488], ["H", 0.0, 0.8333, 0.3488], ["H", 1.0, 0.3333, 0.3488], ["Ga", 0.9989, 0.503, 0.9977], ["Ga", 0.1649, 0.8352, 0.0008], ["Ga", 0.9963, 0.9973, 0.0003], ["Ga", 0.1642, 0.3327, 0.9999], ["Ga", 0.331, 0.6651, 0.9984], ["Ga", 0.3297, 0.1635, 0.0015], ["Ga", 0.4969, 0.4943, 0.002], ["Ga", 0.6621, 0.8277, 0.0005], ["Ga", 0.4966, 0.9975, 0.0006], ["Ga", 0.6611, 0.3273, 0.9974], ["Ga", 0.8316, 0.6667, 0.9986], ["Ga", 0.8324, 0.1653, 0.0006], ["N", 0.1666, 0.6676, 0.0129], ["N", 0.331, 0.9989, 0.0151], ["N", 0.1627, 0.1654, 0.0141], ["N", 0.3306, 0.4991, 0.014], ["N", 0.4966, 0.8302, 0.0135], ["N", 0.4982, 0.3291, 0.0143], ["N", 0.6647, 0.662, 0.0142], ["N", 0.8289, 0.9953, 0.0139], ["N", 0.6657, 0.1649, 0.0135], ["N", 0.8288, 0.4965, 0.0118], ["N", 0.9961, 0.8317, 0.0145], ["N", 0.9994, 0.337, 0.0132], ["Ga", 0.1669, 0.6666, 0.0559], ["Ga", 0.333, 0.9998, 0.057], ["Ga", 0.1661, 0.1666, 0.0566], ["Ga", 0.3326, 0.5001, 0.0564], ["Ga", 0.4992, 0.8327, 0.0562], ["Ga", 0.5004, 0.3327, 0.0566], ["Ga", 0.6672, 0.6662, 0.0566], ["Ga", 0.8328, 0.9992, 0.0565], ["Ga", 0.6666, 0.1669, 0.0561], ["Ga", 0.8325, 0.4993, 0.0553], ["Ga", 0.9992, 0.8331, 0.0566], ["Ga", 0.0003, 0.3347, 0.056], ["N", 0.0, 0.5, 0.0705], ["N", 0.1667, 0.8333, 0.0705], ["N", 0.0, 0.0, 0.0705], ["N", 0.1667, 0.3333, 0.0705], ["N", 0.3333, 0.6667, 0.0705], ["N", 0.3333, 0.1667, 0.0705], ["N", 0.5, 0.5, 0.0705], ["N", 0.6667, 0.8333, 0.0705], ["N", 0.5, 0.0, 0.0705], ["N", 0.6667, 0.3333, 0.0705], ["N", 0.8333, 0.6667, 0.0705], ["N", 0.8333, 0.1667, 0.0705], ["Ga", 0.0, 0.5, 0.1132], ["Ga", 0.1667, 0.8333, 0.1132], ["Ga", 0.0, 0.0, 0.1132], ["Ga", 0.1667, 0.3333, 0.1132], ["Ga", 0.3333, 0.6667, 0.1132], ["Ga", 0.3333, 0.1667, 0.1132], ["Ga", 0.5, 0.5, 0.1132], ["Ga", 0.6667, 0.8333, 0.1132], ["Ga", 0.5, 0.0, 0.1132], ["Ga", 0.6667, 0.3333, 0.1132], ["Ga", 0.8333, 0.6667, 0.1132], ["Ga", 0.8333, 0.1667, 0.1132], ["N", 0.1667, 0.6667, 0.1271], ["N", 0.3333, 1.0, 0.1271], ["N", 0.1667, 0.1667, 0.1271], ["N", 0.3333, 0.5, 0.1271], ["N", 0.5, 0.8333, 0.1271], ["N", 0.5, 0.3333, 0.1271], ["N", 0.6667, 0.6667, 0.1271], ["N", 0.8333, 1.0, 0.1271], ["N", 0.6667, 0.1667, 0.1271], ["N", 0.8333, 0.5, 0.1271], ["N", 0.0, 0.8333, 0.1271], ["N", 1.0, 0.3333, 0.1271], ["Ga", 0.1667, 0.6667, 0.1698], ["Ga", 0.3333, 1.0, 0.1698], ["Ga", 0.1667, 0.1667, 0.1698], ["Ga", 0.3333, 0.5, 0.1698], ["Ga", 0.5, 0.8333, 0.1698], ["Ga", 0.5, 0.3333, 0.1698], ["Ga", 0.6667, 0.6667, 0.1698], ["Ga", 0.8333, 1.0, 0.1698], ["Ga", 0.6667, 0.1667, 0.1698], ["Ga", 0.8333, 0.5, 0.1698], ["Ga", 0.0, 0.8333, 0.1698], ["Ga", 1.0, 0.3333, 0.1698], ["N", 0.0, 0.5, 0.1837], ["N", 0.1667, 0.8333, 0.1837], ["N", 0.0, 0.0, 0.1837], ["N", 0.1667, 0.3333, 0.1837], ["N", 0.3333, 0.6667, 0.1837], ["N", 0.3333, 0.1667, 0.1837], ["N", 0.5, 0.5, 0.1837], ["N", 0.6667, 0.8333, 0.1837], ["N", 0.5, 0.0, 0.1837], ["N", 0.6667, 0.3333, 0.1837], ["N", 0.8333, 0.6667, 0.1837], ["N", 0.8333, 0.1667, 0.1837], ["Ga", 0.0, 0.5, 0.2264], ["Ga", 0.1667, 0.8333, 0.2264], ["Ga", 0.0, 0.0, 0.2264], ["Ga", 0.1667, 0.3333, 0.2264], ["Ga", 0.3333, 0.6667, 0.2264], ["Ga", 0.3333, 0.1667, 0.2264], ["Ga", 0.5, 0.5, 0.2264], ["Ga", 0.6667, 0.8333, 0.2264], ["Ga", 0.5, 0.0, 0.2264], ["Ga", 0.6667, 0.3333, 0.2264], ["Ga", 0.8333, 0.6667, 0.2264], ["Ga", 0.8333, 0.1667, 0.2264], ["N", 0.1667, 0.6667, 0.2403], ["N", 0.3333, 1.0, 0.2403], ["N", 0.1667, 0.1667, 0.2403], ["N", 0.3333, 0.5, 0.2403], ["N", 0.5, 0.8333, 0.2403], ["N", 0.5, 0.3333, 0.2403], ["N", 0.6667, 0.6667, 0.2403], ["N", 0.8333, 1.0, 0.2403], ["N", 0.6667, 0.1667, 0.2403], ["N", 0.8333, 0.5, 0.2403], ["N", 0.0, 0.8333, 0.2403], ["N", 1.0, 0.3333, 0.2403], ["H", 0.3333, 1.0, 0.2625], ["H", 0.1667, 0.1667, 0.2625], ["H", 0.3333, 0.5, 0.2625], ["H", 0.5, 0.8333, 0.2625], ["H", 0.6667, 0.6667, 0.2625], ["H", 0.6667, 0.1667, 0.2625], ["H", 0.8333, 0.5, 0.2625], ["H", 0.0, 0.8333, 0.2625], ["H", 1.0, 0.3333, 0.2625], ["O", 0.3208, 0.1579, 0.9607], ["Tb", 0.1577, 0.5172, 0.9225], ["O", 0.1571, 0.7143, 0.7206], ["O", 0.0607, 0.1979, 0.6958], ["O", 0.4948, 0.0255, 0.6522], ["O", 0.5431, 0.3781, 0.7546], ["O", 0.4812, 0.1989, 0.859], ["O", 0.6397, 0.7835, 0.9609], ["O", 0.4488, 0.2924, 0.9119], ["O", 0.6477, 0.5367, 0.8072], ["O", 0.7933, 0.5511, 0.7046], ["O", 0.1626, 0.3213, 0.9591], ["Ti", 0.5609, 0.3719, 0.8303], ["Ti", 0.9786, 0.664, 0.9349], ["Ti", 0.3221, 0.1646, 0.8785], ["O", 0.5885, 0.7147, 0.8413], ["O", 0.0112, 0.8464, 0.9137], ["O", 0.4716, 0.9969, 0.9614], ["Tb", 0.868, 0.5615, 0.8009], ["Tb", 0.821, 0.2353, 0.8171], ["O", 0.2219, 0.5598, 0.8726], ["Ti", 0.269, 0.6414, 0.7303], ["O", 0.7661, 0.8967, 0.7895], ["Ti", 0.8565, 0.7409, 0.7269], ["O", 0.5769, 0.1361, 0.9071], ["O", 0.1737, 0.1666, 0.9173], ["Ti", 0.073, 0.8779, 0.824], ["Ti", 0.378, 0.2395, 0.7692], ["Tb", 0.4793, 0.1818, 0.6822], ["O", 0.6367, 0.245, 0.7182], ["Ti", 0.0176, 0.3171, 0.6753], ["O", 0.8837, 0.7574, 0.822], ["Tb", 0.4374, 0.953, 0.7943], ["O", 0.3859, 0.2768, 0.808], ["O", 0.1082, 0.7348, 0.8506], ["O", 0.7325, 0.7873, 0.7158], ["O", 0.5974, 0.0618, 0.8272], ["O", 0.5849, 0.6797, 0.908], ["O", 0.8024, 0.3665, 0.765], ["Ti", 0.733, 0.1586, 0.7313], ["O", 0.8992, 0.293, 0.7114], ["O", 0.3869, 0.8973, 0.8719], ["O", 0.1456, 0.8551, 0.9615], ["O", 0.9858, 0.2066, 0.7879], ["Tb", 0.5079, 0.8555, 0.6727], ["O", 0.1551, 0.8298, 0.6522], ["O", 0.3845, 0.7845, 0.7595], ["O", 0.8723, 0.0651, 0.7407], ["O", 0.0677, 0.0284, 0.8062], ["O", 0.9712, 0.8907, 0.7531], ["Tb", 0.0731, 0.2953, 0.7406], ["Tb", 0.6737, 0.3633, 0.8936], ["O", 0.8617, 0.1626, 0.9616], ["Tb", 0.159, 0.2486, 0.8228], ["O", 0.4361, 0.6951, 0.7103], ["O", 0.0079, 0.4777, 0.8207], ["Tb", 0.7998, 0.824, 0.9258], ["Ti", 0.1653, 0.607, 0.8399], ["O", 0.3173, 0.7311, 0.8153], ["O", 0.542, 0.5451, 0.6482], ["O", 0.9927, 0.2988, 0.9097], ["Ti", 0.8682, 0.1584, 0.8817], ["Ti", 0.4861, 0.6307, 0.9422], ["O", 0.9998, 0.4725, 0.6533], ["Tb", 0.8605, 0.9957, 0.6865], ["O", 0.2994, 0.1318, 0.6504], ["Ti", 0.7119, 0.4205, 0.7403], ["O", 0.0168, 0.5403, 0.9577], ["Tb", 0.4295, 0.5426, 0.8703], ["Tb", 0.0054, 0.6382, 0.6801], ["O", 0.1884, 0.9951, 0.858], ["Ti", 0.9353, 0.0174, 0.7758], ["Ti", 0.1427, 0.9842, 0.9373], ["O", 0.6573, 0.0034, 0.7071], ["O", 0.1513, 0.7123, 0.9113], ["Ti", 0.3501, 0.6139, 0.7916], ["O", 0.6212, 0.2911, 0.958], ["O", 0.2215, 0.5132, 0.7618], ["O", 0.7148, 0.3618, 0.8232], ["O", 0.8774, 0.1746, 0.6536], ["O", 0.689, 0.8701, 0.6526], ["O", 0.2164, 0.2176, 0.7561], ["O", 0.3557, 0.6621, 0.6515], ["Ti", 0.659, 0.5014, 0.6697], ["O", 0.2898, 0.4844, 0.8201], ["O", 0.8473, 0.6871, 0.9585], ["Ti", 0.9931, 0.173, 0.9382], ["O", 0.0041, 0.8363, 0.7001], ["O", 0.8597, 0.5485, 0.9093], ["O", 0.1375, 0.8261, 0.7934], ["O", 0.9988, 0.0063, 0.9592], ["O", 0.1793, 0.3603, 0.6508], ["O", 0.8341, 0.6401, 0.6512], ["Ti", 0.2165, 0.8527, 0.8837], ["Ti", 0.4832, 0.1348, 0.94], ["O", 0.5316, 0.6725, 0.782], ["O", 0.3374, 0.6475, 0.9575], ["O", 0.9591, 0.1849, 0.8478], ["O", 0.7693, 0.2468, 0.8685], ["O", 0.5907, 0.4691, 0.8636], ["O", 0.2746, 0.0307, 0.7029], ["O", 0.8188, 0.6122, 0.7571], ["O", 0.6457, 0.3481, 0.6514], ["O", 0.5031, 0.3973, 0.6929], ["O", 0.008, 0.9888, 0.6523], ["Tb", 0.175, 0.9057, 0.7437], ["O", 0.3666, 0.069, 0.7661], ["Ti", 0.6816, 0.7168, 0.8117], ["Ti", 0.3231, 0.3141, 0.9354], ["Ti", 0.1559, 0.9792, 0.6706], ["O", 0.475, 0.4764, 0.9614], ["O", 0.3374, 0.4741, 0.9162], ["O", 0.8905, 0.0379, 0.9097], ["Ti", 0.5739, 0.0522, 0.8682], ["Tb", 0.6139, 0.8481, 0.7479], ["O", 0.2906, 0.2968, 0.8635], ["Tb", 0.3605, 0.4943, 0.6789], ["O", 0.6359, 0.0534, 0.7648], ["O", 0.6889, 0.9915, 0.8769], ["O", 0.176, 0.4766, 0.7055], ["O", 0.2927, 0.0163, 0.9106]]}, "definitions": "The barrier for holes is the channel's valence edge less the insulator's, and that for electrons is the insulator's conduction edge less the channel's. By our own rule, the glass's valence edge passes over one filled level for every 20 anions, which in oxides usually puts it 0.2 to 0.7 eV under the highest, and with nitrogen can put it further. Its conduction edge passes over up to as many empty levels that are spread over fewer than ten atoms.", "run_times": ["r²SCAN and HSE06 on the channel's crystal in our DFT code (4 atoms): 11 s on 16 vCPUs (Intel Xeon).", "melt, quench and vibrations of the glass with PET-MAD, 6 runs (98 atoms): 2,085 to 2,365 s each on 4 vCPUs (AMD EPYC).", "r²SCAN relaxation of the glass in our DFT code, 6 runs (98 atoms): 110 to 521 s each on 16 vCPUs (AMD EPYC, Intel Xeon).", "levels of the glass in our DFT code, once with HSE06 and twice with dielectric-dependent PBE0, 6 runs (98 atoms): 219 to 518 s each on 16 vCPUs (AMD EPYC, Intel Xeon).", "melt and quench of the insulator on the channel with PET-MAD, 10 runs (289 atoms): 885 to 2,117 s each on 16 vCPUs (AMD EPYC, Intel Xeon).", "r²SCAN relaxation of the stack in our DFT code, 10 runs (379 atoms): 590 to 1,278 s each on 16 vCPUs (AMD EPYC, Intel Xeon)."]}